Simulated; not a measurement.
{"formula": "LiPaSnS4", "space_group": "Imma", "property": "Mössbauer parameters", "of": {"nucleus": "119Sn"}, "method": {"name": "r²SCAN+rVV10", "program": "dft", "known_error": "In our tests its isomer shifts missed 27 measured ones by 0.12 mm/s on average, and its splittings were typically a quarter off, and too large for tin(II)."}, "notes": ["The parameters are for atoms at rest. Velocities are for the γ ray of 23.87 keV. The splitting has the sign of eQVzz, for the excited level's tabulated quadrupole moment Q of −132 mb (Stone, IAEA, INDC(NDS)-0833, 2021).", "The isomer shift is against CaSnO₃ or SnO₂, from the density at the nucleus by a straight line that is fitted to the measured shifts of 27 sites. How well it ranks similar crystals hasn't been tested.", "Spin–orbit coupling is left out, which can move the gradients at and beside Pa and Sn. In our tests it moved some heavy elements' by next to nothing, and Bi's in Bi₂Se₃ by over half.", "The remaining notes are on the crystal's structure and ground state.", "Few compounds of Pa have been made, so a missing competing phase is likelier than usual.", "With spin–orbit coupling a gap in r²SCAN+rVV10 is usually too narrow, so it needn't be nearer the real one than the gap without."], "caution": "The crystal's structure or ground state is in some doubt; see the notes after the results.", "structure": {"cell": {"a": 7.733, "b": 8.077, "c": 11.587}, "sites": [["Li", "4e", 0, 0.25, 0.6416], ["Pa", "4a", 0, 0, 0], ["Sn", "4c", 0.25, 0.25, 0.25], ["S", "8h", 0, 0.0027, 0.7775], ["S", "8i", 0.232, 0.25, 0.0049]], "relaxed_in": "r²SCAN+rVV10", "starting_structure": "a calculated one from the Alexandria database"}, "values": {"sites": {"Sn": {"isomer_shift_mm_per_s": 3.89, "quadrupole_splitting_mm_per_s": -0.17, "Vzz_1e21_V_per_m2": 2.0, "asymmetry": 0.11, "Vzz_axis": "along c (towards a neighbouring S)"}}}, "ground_state": {"method": "r²SCAN+rVV10", "program": "dft", "energy_above_hull_meV_per_atom": 67, "magnetic_order": "none"}, "notes_on_the_results": {"notes": ["By Löwdin's projections, Sn's valence shell holds 1.89 s and 1.59 p electrons, of which the p orbital along the axis of Vzz holds 0.52 electrons, and the two across it 0.54 each on average. These counts move charge from anions to cations, so they compare only between sites with like neighbours, and to about 0.03 electron. In our tests an imbalance of under 0.2 electron followed the gradient poorly. In a few test crystals an s electron was worth about +3.6 mm/s of shift, and a p electron −0.4.", "The remaining notes are on the crystal's structure and ground state.", "At its size, the gap in r²SCAN+rVV10 is typically 20 to 40% too narrow, by our tests, and can be under half the real one."]}, "run_times": {"this_property": ["r²SCAN+rVV10 single point with electric field gradients (14 atoms, 5×5×5 k-mesh): 2.0 min on 4 vCPUs (Intel Xeon).", "r²SCAN+rVV10 single point (14 atoms, 5×5×5 k-mesh): 92 s on 4 vCPUs (Intel Xeon).", "Together these used 14 vCPU-minutes."]}}